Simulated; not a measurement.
{"formula": "V10Ge3Si3", "space_group": "Fmm2", "property": "magnetic moments under pressure", "method": {"name": "r²SCAN, from cells of slightly less and more volume with the shape and atoms relaxed, at 0 K", "program": "dft", "known_error": "In our tests of r²SCAN on three strongly magnetic metals, the net moment's fall with pressure was within 12% of the measured one in two of them, but three times too small in YFe₂, and in 29 crystals whose d ln m/d ln V was 1 or more, another meta-GGA found no magnetic order in half, and typically differed by a factor of two in the rest."}, "caution": "The crystal's structure or ground state is in some doubt; see the notes after the results.", "structure": {"cell": {"a": 4.781, "b": 13.345, "c": 13.398}, "sites": [["V", "8c", 0, 0.0977, 0], ["V", "8c", 0, 0.098, 0.3444], ["V", "8c", 0, 0.1737, 0.5745], ["V", "8c", 0, 0.1756, 0.7674], ["V", "8d", 0.248, 0, 0.1688], ["Ge", "4a", 0, 0, 0.8361], ["Ge", "8b", 0.25, 0.25, 0.4214], ["Si", "4a", 0, 0, 0.5057], ["Si", "8c", 0, 0.165, 0.1715]], "relaxed_in": "r²SCAN", "starting_structure": "a calculated one from the Materials Project"}, "values": {"log_moment_slope_with_log_volume": 14.0, "hydrostatic_bulk_modulus_GPa": 153}, "ground_state": {"method": "r²SCAN", "program": "dft", "energy_above_hull_meV_per_atom": 37, "magnetic_order": "antiferromagnetic"}, "notes_on_the_results": {"notes": ["With 2% less and more volume (steps of 0.02 in ln V), and the shape and atoms relaxed, in the same magnetic order, the pressure changes by +3.22 and −2.91 GPa, which is a bulk modulus of 153 GPa. Each 1% of volume changes a by 0.35%, b by 0.32% and c by 0.33%.", "The integral of the spin density's size, which is 0.43 μB per atom, changes by −31.46% when squeezed and by +24.52% when stretched, so d ln m/d ln V is 13.99.", "The remaining notes are on the crystal's structure and ground state.", "Learned potentials relaxed some other structures of this formula and put them higher, and DFT didn't calculate them, so one may still be lower.", "Only some starts reach its moments, and DFT often gives such a metal moments that the real one lacks, so this one's may not be real."]}, "run_times": {"this_property": ["r²SCAN relaxation in a fixed cell, 7 runs (16 atoms, 648 k-points, spin-polarised): from 2.8 min (2 steps) to 7.6 min (5 steps) on 16 vCPUs (Intel Xeon), summing to 35 min."]}}